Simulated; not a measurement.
{"formula": "BaAg3Sb2", "space_group": "P-3m1", "property": "plasma frequency and Fermi velocity", "method": {"name": "r²SCAN+rVV10", "program": "The DFT code and BoltzTraP2 26.3.1", "known_error": "In our tests on 28 metals, its plasma frequencies missed the measured ones by 13% in the median and were mostly too high, most of all in the magnets Fe and FeSn, at 1.7 and 2.6 times the measured."}, "notes": ["BoltzTraP2 interpolated the bands from 161 irreducible k-points. The sums over the Fermi surface are at 300 K, without spin–orbit coupling. The plasma frequency is Drude's, unscreened. All electrons are taken to have one mean free path λ, which isn't calculated. Correlations that make electrons heavier are left out."], "structure": {"cell": {"a": 4.669, "c": 8.125}, "sites": [["Ba", "1a", 0, 0, 0], ["Ag", "1b", 0, 0, 0.5], ["Ag", "2d", "1/3", "2/3", 0.3672], ["Sb", "2d", "1/3", "2/3", 0.7329]], "relaxed_in": "r²SCAN+rVV10", "starting_structure": "a calculated one from the Open Quantum Materials Database"}, "values": {"plasma_frequency_eV": 3.31, "rms_fermi_velocity_1e5_m_per_s": 4.51, "resistivity_times_mean_free_path_1e-16_ohm_m2": 21.9, "lowest_plasma_frequency_eV": 2.83, "highest_plasma_frequency_eV": 3.52, "resistivity_times_mean_free_path_along_best_axis_1e-16_ohm_m2": 20.1, "resistivity_times_mean_free_path_along_worst_axis_1e-16_ohm_m2": 26.7}, "ground_state": {"method": "r²SCAN+rVV10", "program": "dft", "energy_above_hull_meV_per_atom": 89, "magnetic_order": "none"}, "notes_on_the_results": {"notes": ["The plasma frequency is 3.52 eV in the ab plane and 2.83 along c, with a root mean square of 3.31. On their own k-mesh, these sums have 0.53 states per eV and atom at the Fermi level.", "The resistivity times λ is 20.1 × 10⁻¹⁶ Ω m² in the ab plane and 26.7 along c, with a harmonic mean of 21.9.", "The remaining notes are on the crystal's structure and ground state.", "Another structure of this formula, one from Alexandria in space group C2/m, lies 61 meV per atom below the crystal."]}, "run_times": {"this_property": ["r²SCAN+rVV10 single point with band energies (6 atoms, 375 k-points, bands at 69 k-points): 26 s on 4 vCPUs (Intel Xeon).", "r²SCAN+rVV10 single point with band energies, 2 runs (6 atoms, 375 k-points): 10 s (bands at 161 k-points) and 13 s (bands at 320 k-points) on 16 vCPUs (Intel Xeon).", "BoltzTraP2, band interpolation and Boltzmann transport, 2 runs (6 atoms, 5 bands): 3 s (69 irreducible k-points) and 4 s (161 irreducible k-points) on 4 vCPUs (AMD EPYC).", "Together these used 8.3 vCPU-minutes."]}}